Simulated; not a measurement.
{"film": "amorphous In–Ga–Zn oxide (In:Ga:Zn = 1:3:6)", "defect": "one F in place of an O", "series": "F atoms in place of O in amorphous In–Ga–Zn oxide (In:Ga:Zn = 1:3:6), from site to site", "method": "Plane-wave PAW DFT in our DFT code, at the one k-point (¼, ¼, ¼) and at the film's own fixed lattice. r²SCAN found the structures, with the middle of a smooth cutoff at 330 eV in the searches and then at 540 eV. HSE06, DD-PBE0 and HISS are single points at those structures, at 510 eV. DD-PBE0 has 1/ε∞ = 0.288 of exact exchange, by the film's calculated ε∞, and HISS is a double range-separated hybrid. An even number of electrons was relaxed without spin, and then tested for a lower magnetic state in r²SCAN, but not in the hybrids. \"HSE06, relaxed\" is no single point, but has each structure converged again in HSE06. At each charge DFT relaxed starting structures about the site. Where a first round of those gave a form of the wanted sort, with an even number of electrons, a learned potential proposed more. The lowest form of that sort was taken, which needn't be the lowest in the cell. Where hops were searched, it then settled, step by step, into any lower minimum that it reaches with its charge kept, either over less than 0.2 eV or, if that minimum is no hop away, by a way no higher than its lowest hop. The film wasn't annealed about it. At +1 it's the ion F⁻ at the chosen O's site, or within 2.5 Å of it. At −1, r²SCAN searched for a form that traps two further electrons on metals, of which one lies within 4.2 Å of that site or of the ion. Where there is none, or the level (+1/−1) lies over the conduction edge, it's a shallow donor as far as this search shows, and any such trap is at most metastable. Its starts had the ion at or beside its site, so that form and level are for an ion that has had no time to diffuse away. Parting into a neutral vacancy and a distant ion is often lower, and is estimated apart, where both were calculated. That adds the vacancy's formation energy to that of the added ion that is its cell's lowest in r²SCAN, with no interaction or barrier. Charge 0 wasn't searched, since all three traps of one electron that we tested gave it to the band in a larger cell. A formation energy has the Fermi level at the same method's conduction edge, counts F from ½F₂ and O from ½O₂ at rest, and has Kumagai and Oba's correction for a charge's images. A level (q/q′) is the Fermi level at which those charges' lowest forms tie. Unless they say otherwise, levels are counted from the same method's conduction edge in the perfect cell, with its atoms at rest, so a positive one is in the band. The valence edge is that cell's highest filled level, and a level under it means that the holes would rather be in the band. Two charges' forms may lie at different places, and what is calculated from both then includes the energy of that move. The edges are from a 2×2×2 mesh through Γ. Electrons that spread over more than a quarter of the atoms are the band's, and give no value. Atoms' charges and spins, lengths and harmonic wavenumbers are r²SCAN's, the last with all but the defect's own atoms held. A free energy adds the ideal gases, those atoms' modes and an O₂'s spin states, less the chosen O's three modes for each O of the film that those atoms include or replace, and no other change in the film's vibrations or edges. To see whether the glass itself had relaxed, each of r²SCAN's forms was undone and relaxed, which can miss a gain. A form one hop away wasn't, and may include one. It's the end of a hop that was recorded, and others may end lower. In, Ga and Zn count as bonded to O, F or N within 2.65, 2.35 and 2.5 Å, and to Cl within 0.35 more. Two anions are bonded within 2.1 Å, or 2.3 with Cl. A metal's count of O leaves out an added O₂. Its bond to O is broken or made if it passes that length by 0.15 Å on both sides. Coordinates are in Å from the middle of the defect's anions, or from the O that has most of a lone hole, as are a form's distances to the chosen site and to other forms. The film's change leaves out any atom that is added or taken out, with its bonds.", "film's_making": "The film is modelled by 8 cubic, periodic and stoichiometric cells of 154 atoms, with no surface and no hydrogen of their own. A learned potential cooled each from a melt, at 10 K/ps from 1,900 to 700 K, at no pressure. r²SCAN relaxed the cells to zero pressure, though a cube keeps a shear stress of about 1 GPa, and aged them: it put a vacancy (neutral, and +2) or a proton at each O, or a hydride beside each metal atom, relaxed, undid that and relaxed again, and kept any form that was over 0.04 eV lower with no O–O or metal–metal bond. A wider search can still find lower ones. A sputtered or ALD film isn't made so, and its structure may differ.", "known_errors": "At 30 sites of ten such defects in three compositions, r²SCAN's search was repeated with up to twice the starts and other random shakes. Of their 55 forms, 51 kept their energy within 0.05 eV. The other four differed by 0.3 to 0.5 eV (20 to 35% of r²SCAN's mean gap), two each way, so a search can miss a lower form. The two that fell were among the five traps beside F or Cl, so the level (+1/−1) may well be too high, there by 0.15 eV. In cells four times as large, relaxed again in r²SCAN at the lower cutoff and with no new search, 55 formation energies moved by 0.13 eV, and 39 levels by 0.12 (root mean squares; both about 9% of that gap). Those of charged added O, of two holes and of two trapped electrons moved by up to 0.5. At the same structures, 16 r²SCAN levels differed in VASP by 0.04 eV, and 47 formation energies by 0.08 (root mean squares; 3 and 6% of that gap). From each method's conduction edge, 27 two-electron levels of added O, and of N, F or Cl in an O's place, lay on average 0.60 eV higher in r²SCAN than in the RPA with G₀W₀'s edge, and 0.42 higher in HSE06 (20 and 14% of G₀W₀'s gap). DD-PBE0's and HISS's differed from the RPA's by 2 and 4% of it (root mean squares).", "lab_check": "No energy or level of this defect in an amorphous film was compared with a measurement, so those and their trends with composition are unchecked. In crystals, the enthalpies of making ZnF₂ and GaF₃ from their metals' oxides and F₂, with O₂ given off, were compared with measured ones, at 298 K and with r²SCAN's harmonic modes. HSE06's were 2.5% off (0.05 eV for each F; a root mean square), within our bar of 0.2 eV, r²SCAN's and DD-PBE0's 3%, and HISS's 6%. In crystalline In₂O₃ and ZnO, r²SCAN's search found no form that traps further electrons. That agrees with measured films of In₂O₃ and (Mg,Zn)O, in which F is a shallow donor, though most of their F gives no carrier. HSE06's gap of amorphous InGaZnO₄ is 21% under measured ones, and DD-PBE0's and HISS's are 8 to 9% over.", "cell": {"atoms": "In7 Ga21 Zn42 O84", "side_Å": 12.48, "film's_density_g/cm³": 5.44}, "site": "cell 8, site 103 (Ga2Zn), an O that was chosen at random, apart from its cell's others", "that_O_in_the_perfect_film": {"its_metals_(and_how_many_O_each_has)": "Ga at 1.82 Å (4 O), Ga at 1.83 Å (4 O), Zn at 1.98 Å (4 O)", "Bader_charge_e": -1.33, "electron's_potential_energy_over_the_mean_at_O_eV": -0.22, "atoms_within_3.5_Å_of_it_xyz": "O 0.00 0.00 0.00; Ga -0.63 0.08 -1.71; Ga -0.47 -1.51 0.93; Zn 1.24 1.07 1.11; O 0.84 0.68 -2.63; O -0.11 2.06 1.99; O 1.09 -2.32 1.38; O -1.23 -1.06 2.53; O -1.19 -1.55 -2.35; O -2.24 1.07 -1.85; O 1.95 2.43 -0.23; O -1.62 -2.69 0.19; Zn -1.93 2.13 1.30; Ga 2.17 1.72 -1.94; O 2.50 0.31 2.31"}, "cell's_gap_eV": {"r²SCAN": 1.4, "HSE06": 2.58, "DD-PBE0": 3.66, "HISS": 3.5, "HSE06, relaxed": 2.62}, "calculated_static_permittivity_in_the_correction": 11.7, "charges": [{"charge": "+1", "starting_structures": "22", "it_is": "a fluoride ion", "its_anions": [{"atom": "F", "its_metals_(and_how_many_O_each_has)": "Ga at 1.91 Å (3 O), Ga at 1.92 Å (3 O)", "Bader_charge_e": -0.79}], "from_the_chosen_site_Å": 0.13, "film's_change": {"furthest_move": "Zn by 0.41 Å"}, "atoms_within_3.5_Å_xyz": "F 0.00 0.00 0.00; Ga -0.42 -1.53 1.06; Ga -0.60 0.12 -1.82; Zn 1.56 1.37 1.41; O -0.11 1.80 2.06; O 0.97 0.69 -2.53; O 1.20 -2.19 1.42; O -1.04 -1.57 -2.24; O -2.16 1.11 -1.79; O -1.17 -1.03 2.61; O -1.53 -2.66 0.25; Zn -1.90 2.21 1.38; O 2.06 2.48 -0.14; Ga 2.28 1.76 -1.86", "its_own_atoms'_wavenumbers_cm⁻¹": [457, 318, 167], "formation_energy_eV": {"r²SCAN": -0.21, "HSE06": 0.07, "DD-PBE0": 0.51, "HISS": 0.42, "HSE06, relaxed": 0.09}, "of_which_the_images'_correction_in_r²SCAN_eV": 0.13, "to_add_for_a_free_energy_eV": {"against": "1 bar of F₂ and 0.2 bar of O₂", "100 °C": -0.06}}, {"charge": "−1", "starting_structures": "45, of which 19 shared their charge with a band, or had no bond to hold it", "it_is": "a fluoride ion, with two electrons trapped near it", "its_anions": [{"atom": "F", "its_metals_(and_how_many_O_each_has)": "Zn at 2.01 Å (3 O), Ga at 2.03 Å (4 O)", "Bader_charge_e": -0.81}], "trapped_electrons": {"of_the_highest_filled_level": "Ga with 3 O has 19% (and gains 0.66 e), Ga with 3 O has 17% (and gains 0.54 e)", "closest_of_those_metals": "Ga–Ga at 2.41 Å, against 3.08 in the perfect film"}, "from_the_chosen_site_Å": 1.89, "film's_change": {"furthest_move": "O by 0.65 Å", "move_over_0.5_Å": "2 O", "bonds_broken": "1 Zn–O", "bonds_made": "1 Ga–O and 1 Zn–O"}, "atoms_within_3.5_Å_xyz": "F 0.00 0.00 0.00; Zn -0.42 1.22 1.53; Ga 0.24 1.42 -1.43; O 0.12 2.54 0.07; Ga 0.75 -1.39 2.04; O -1.21 0.64 -2.25; Ga -2.49 -0.24 -1.14; O 1.90 0.72 -1.85; O 2.19 -1.51 0.94; O 0.68 0.30 2.76; O -0.96 -2.08 1.75; Ga -2.49 -1.36 0.99; O -2.17 1.65 2.09", "its_own_atoms'_wavenumbers_cm⁻¹": [345, 318, 214], "trapped_electrons'_Kohn–Sham_level_from_the_conduction_edge_eV": {"r²SCAN": -1.0, "HSE06": -1.78, "DD-PBE0": -2.77, "HISS": -2.44, "HSE06, relaxed": -1.77}, "formation_energy_eV": {"r²SCAN": 0.55, "HSE06": 0.4, "DD-PBE0": -0.02, "HISS": 0.24, "HSE06, relaxed": 0.38}, "of_which_the_images'_correction_in_r²SCAN_eV": 0.09, "to_add_for_a_free_energy_eV": {"against": "1 bar of F₂ and 0.2 bar of O₂", "100 °C": -0.07}}], "between_the_charges'_forms_in_r²SCAN_Å": {"+1 and −1": 2.0}, "levels_from_the_conduction_edge_eV": {"(+1/−1)": {"r²SCAN": 0.38, "HSE06": 0.17, "DD-PBE0": -0.26, "HISS": -0.09, "HSE06, relaxed": 0.15}}, "stablest_of_these_charges_at_the_conduction_edge,_before_any_hop": {"r²SCAN": "+1", "HSE06": "+1", "DD-PBE0": "−1", "HISS": "−1", "HSE06, relaxed": "+1"}, "those_methods_agree_on_it": false, "formation_energy_of_this_site's_bare_vacancy,_before_any_settling_elsewhere,_by_charge_eV": {"+2": {"r²SCAN": 4.56, "HSE06": 5.03, "DD-PBE0": 6.04, "HISS": 6.31, "HSE06, relaxed": 5.05}, "0": {"r²SCAN": 3.76, "HSE06": 3.63, "DD-PBE0": 3.71, "HISS": 4.04, "HSE06, relaxed": 3.63}}, "energy_of_filling_it_from_½F₂,_with_electrons_at_the_conduction_edge_eV": {"from charge 0 to +1": {"r²SCAN": -3.97, "HSE06": -3.56, "DD-PBE0": -3.2, "HISS": -3.62, "HSE06, relaxed": -3.54}, "from charge +2 to +1": {"r²SCAN": -4.78, "HSE06": -4.96, "DD-PBE0": -5.53, "HISS": -5.89, "HSE06, relaxed": -4.96}}, "if_it_parts_into_that_vacancy_and_a_distant_ion": {"added_ions_compared_in_this_cell": 2, "formation_energy_of_the_lowest_at_−1_eV": {"r²SCAN": -3.6, "HSE06": -3.62, "DD-PBE0": -4.14, "HISS": -4.26, "HSE06, relaxed": -3.64}, "its_sum_with_the_neutral_vacancy's_eV": {"r²SCAN": 0.15, "HSE06": 0.01, "DD-PBE0": -0.43, "HISS": -0.22, "HSE06, relaxed": -0.01}, "that_sum_over_the_searched_form_at_−1_eV": {"r²SCAN": -0.39, "HSE06": -0.39, "DD-PBE0": -0.41, "HISS": -0.45, "HSE06, relaxed": -0.4}, "level_(+1/−1)_with_that_sum,_from_the_conduction_edge_eV": {"r²SCAN": 0.18, "HSE06": -0.03, "DD-PBE0": -0.47, "HISS": -0.32, "HSE06, relaxed": -0.05}}, "notes": ["At charge −1 the ion lies 1.9 Å from its site, so that form may be better seen as an added ion near a neutral vacancy.", "In r²SCAN, HSE06 and relaxed HSE06 it's a shallow donor here, unless the ion can leave its site behind, and this form at −1 is at most metastable."], "note_on_the_runs": "A run of rough relaxations has up to four, with the time of all and the steps of the longest.", "run_times": ["rough r²SCAN relaxations of a search, in our DFT code, 22 runs (154 atoms): 78 to 848 s each on 4 vCPUs (AMD EPYC, Intel Xeon).", "relaxations with a learned potential, and not DFT (154 atoms): 4 s on one shared H100.", "r²SCAN relaxation and single point, in our DFT code, 2 runs (154 atoms): 167 to 171 s each on 8 vCPUs (AMD EPYC).", "single points in HSE06, DD-PBE0, HISS, with the search for lower states, in our DFT code, 2 runs (154 atoms): 36 to 56 s each on one H100.", "HSE06 relaxation and single point, in our DFT code, 2 runs (154 atoms): 26 to 27 s each on one H100.", "r²SCAN force constants by finite differences, in our DFT code, 3 runs (154 atoms): 141 to 441 s each on 8 vCPUs (AMD EPYC, Intel Xeon).", "the molecule F₂ in each method, with its modes, in our DFT code (2 atoms): 238 s on 8 vCPUs (AMD EPYC 9755).", "the molecule O₂ in each method, in our DFT code (2 atoms): 270 s on 8 vCPUs (AMD EPYC).", "rough r²SCAN relaxations of a search, in our DFT code (154 atoms): 61 s on 8 vCPUs (AMD EPYC).", "r²SCAN relaxation and single point, in our DFT code (154 atoms): 11 s on one H200.", "single points in HSE06, DD-PBE0, HISS, with the search for lower states, in our DFT code (154 atoms): 34 s on one H200.", "HSE06 relaxation and single point, in our DFT code (154 atoms): 21 s on one H200.", "single points in r²SCAN, HSE06, DD-PBE0, HISS, with the search for lower states, in our DFT code (154 atoms): 93 s on one H200.", "single points in HSE06, with the search for lower states, in our DFT code (154 atoms): 31 s on one H200."]}